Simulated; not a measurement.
{"formula": "CrMnFe2", "space_group": "P4mm", "property": "orbital make-up of the electronic states", "method": {"name": "r²SCAN, with Löwdin's projections of the states", "program": "our DFT code", "known_error": "In our tests on 61 crystals, our DFT code and VASP agreed within 0.05 eV on a centre and 1 point on a share nine times in ten, but another choice of orbitals often changes a share by 10 to 60% of itself, and typically moves a centre by 0.1 eV, or by 0.3 for an early metal's d and 0.7 for a metal's p."}, "notes": ["Our DFT code projects the states on free atoms' orbitals, made orthogonal by Löwdin's method, and our own script averages over energy, so counts and shares are approximate.", "A shell's centre is the mean energy of the middle 80% of its filled states, over all its element's atoms, and its marks are the means around their 10% and 90% points. Its count includes its share of the bonds, so a formally empty shell has one too.", "Energies are from the Fermi level, and states are counted down to −12 eV, or −17 for Cr 3d. A shell may have gaps between its marks, so its centre is a mean and needn't be a level. Weight in a distant band can pull a mark far out, and the centre too.", "Densities of states are of both spins, and are converged to about 5%, except beside narrow peaks and in dips. Those at the Fermi level are averaged over about 0.1 eV, so beside a steep edge they take in its tail.", "The rest of the states lies in shells that aren't named, such as most elements' outer s, or in no orbital, as between the atoms. Most metals' empty p shells aren't projected on, so their neighbours' counts and shares take in part of that weight.", "The remaining notes are on the crystal's structure and ground state.", "r²SCAN puts the magnetic metals Cr, Fe and Co too low in energy beside many of their compounds, so one that has been made can seem unstable, most of all where that element is among its competing phases.", "r²SCAN can give a metal moments that are too large, or that the real one lacks, and can choose the wrong order."], "caution": "The crystal's structure or ground state is in some doubt; see the notes after the results.", "values": {"filled_shells": {"Cr 3d": {"electrons_per_atom": 5.1, "centre_eV": -2.75, "lower_mark_eV": -4.3, "upper_mark_eV": -1.1}, "Mn 3d": {"electrons_per_atom": 5.7, "centre_eV": -2.49, "lower_mark_eV": -4.2, "upper_mark_eV": -0.8}, "Fe 3d": {"electrons_per_atom": 6.8, "centre_eV": -2.56, "lower_mark_eV": -4.5, "upper_mark_eV": -0.8}}, "states_at_the_fermi_level_per_eV_per_atom": 0.61, "mean_states_per_eV_per_atom_in_ranges_from_the_fermi_level": {"−1.5 to 0 eV": 1.1, "−0.3 to 0 eV": 0.58, "0 to 0.3 eV": 0.47, "0 to 1.5 eV": 0.94}, "shares_at_the_fermi_level_percent": {"Fe 3d": 53, "Cr 3d": 19, "Mn 3d": 12, "the rest": 16}, "states_at_the_fermi_level_per_eV_per_atom_of_its_element": {"Cr 3d": 0.45, "Mn 3d": 0.3, "Fe 3d": 0.65}}, "structure": {"cell": {"a": 2.927, "c": 5.812}, "sites": [["Cr", "1a", 0, 0, 0], ["Mn", "1b", 0.5, 0.5, 0.2534], ["Fe", "1a", 0, 0, 0.5118], ["Fe", "1b", 0.5, 0.5, 0.7386]], "relaxed_in": "r²SCAN", "starting_structure": "a calculated one from the Alexandria database"}, "ground_state": {"method": "r²SCAN", "program": "our DFT code", "energy_above_hull_meV_per_atom": 76, "magnetic_order": "ferrimagnetic"}, "notes_on_the_results": {"notes": ["Within 1.5 eV of the Fermi level the density of states, per eV and atom and averaged over about 0.1 eV, is highest (2.04) at the lower end of that range. Within 1.5 eV of the Fermi level it is lowest (0.41) at +0.25 eV.", "The remaining notes are on the crystal's structure and ground state.", "The crystal's relaxation moved far from the starting structure.", "The crystal's relaxation began in space group Cmm2 with 4 atoms in the primitive cell, and ended within 0.03 Å of the higher symmetry of space group P4mm."]}, "run_times": {"this_property": ["Our DFT code, r²SCAN single point with density of states (4 atoms, 864 k-points, 5,808-point k-mesh for the density of states, spin-polarised): 2.9 min on 4 vCPUs (Intel Xeon)."]}}